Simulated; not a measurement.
{"formula": "Gd3Ag2Al7", "space_group": "R-3m", "property": "Bader charges", "method": {"name": "r²SCAN, with Bader's analysis of the density", "program": "our DFT code", "known_error": "In our tests on over 100 crystals, our DFT code's and VASP's mean charges of an element differed by 0.01 e in the median, and by about 0.3 e at most, in perchlorates, where our DFT code's match a calculation with all the electrons."}, "notes": ["Sites are numbered by element in the order of the structure's list, and are given only where an element's atoms differ by 0.05 e or more.", "A Bader charge is not an oxidation state: in a salt it's usually smaller, and in an alloy it also counts how the atoms share the space.", "Our own script averages the atoms' charges, and gives any maximum of the density on a bond between two like atoms of a non-metal or metalloid to those atoms.", "Electrons between the atoms, as in an electride, count as an atom's unless the density has a maximum there.", "The remaining notes are on the crystal's structure and ground state.", "r²SCAN can choose the wrong magnetic order in a metal."], "caution": "The crystal's structure or ground state is in some doubt; see the notes after the results.", "values": {"mean_charges_e": {"Gd": 1.29, "Ag": -1.49, "Al": -0.13}, "charges_of_unlike_sites_e": {"Gd1": 1.49, "Gd2": 1.18, "Al1": -0.2, "Al2": -0.11}, "mean_basin_volumes_Å3": {"Gd": 19.4, "Ag": 24.5, "Al": 18.3}}, "structure": {"cell": {"a": 5.564, "c": 26.307}, "sites": [["Gd", "3a", 0, 0, 0], ["Gd", "6c", 0, 0, 0.1425], ["Ag", "6c", 0, 0, 0.3356], ["Al", "3b", 0, 0, 0.5], ["Al", "18h", 0.1632, 0.8368, 0.2504]], "relaxed_in": "r²SCAN", "starting_structure": "a measured one from the Crystallography Open Database"}, "ground_state": {"method": "r²SCAN", "program": "our DFT code", "energy_above_hull_meV_per_atom": 0, "magnetic_order": "ferromagnetic", "kind_of_order_is_decided_in_this_method": false}, "notes_on_the_results": {"notes": ["The remaining notes are on the crystal's structure and ground state.", "The magnetic order is undecided, since the lowest states are too close to rank with confidence."]}, "run_times": {"this_property": ["Our DFT code, r²SCAN single point with Bader charges (12 atoms, 392 k-points, spin-polarised): 24 s on 16 vCPUs (AMD EPYC)."]}}